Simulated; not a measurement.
{"formula": "La2Pt8Ge", "space_group": "Amm2", "property": "relaxed structure and formation energy", "method": {"name": "r²SCAN", "program": "our DFT code", "known_error": "On alloys and other crystals with few anions or none in our tests, it missed measured formation enthalpies by 0.05 eV per atom and volumes by 1.5% on average. Its competing phases and elements may have used any of our builds. Put on one zero, their energies agreed within 0.13 meV per atom in nine of ten, but about one magnetic run in fifty ended in another state."}, "notes": ["A learned potential took the relaxation's first steps, and DFT finished it. No distortion of lower symmetry was looked for, except any that an order of spins or orbitals brings, so the crystal may be unstable against one.", "The values with spin–orbit coupling rest on a further run, with no atom moved. All the others leave it out. In our tests on six compounds, our DFT code and VASP differed by 0.01 eV per atom on average in the coupling's effect on the formation energy.", "The hull is built from a list of measured and predicted phases of these elements, in the same method. Most of those were relaxed by a learned potential and then loosely by DFT, which in a few left the potential's cell as it was.", "In our tests the cohesive energies of 22 transition metals missed by 0.4 eV per atom on average, and a compound carries its elements' errors in proportion.", "The states at the Fermi level are averaged over about 0.1 eV.", "A label such as Pt1 counts that element's sites, in the structure's order.", "The formation energy is relative to double hcp La, fcc Pt and diamond Ge.", "Our list of phases has no other structure of this formula, so none was compared."], "values": {"formation_energy_eV_per_atom": -0.95, "energy_above_hull_meV_per_atom": 0, "cohesive_energy_eV_per_atom": 6.15, "band_gap_eV": 0.0, "states_at_fermi_level_per_eV_per_atom": 0.44, "unenhanced_sommerfeld_coefficient_mJ_per_K2_per_mol_of_atoms": 1.04, "density_g_per_cm3": 15.16, "volume_Å3_per_atom": 19.04, "magnetic_order": "none", "formation_energy_with_spin_orbit_eV_per_atom": -0.915, "band_gap_with_spin_orbit_eV": 0.0, "states_at_fermi_level_with_spin_orbit_per_eV_per_atom": 0.47, "dimensions_of_bonding": 3, "is_polar": true, "nearest_neighbours_Å": {"Pt–Ge": 2.33, "Pt–Pt": 2.66, "La–Pt": 3.05}, "neighbours": {"La": "15 Pt at 3.05 to 3.56 Å and 2 Ge at 3.42 Å", "Pt1": "2 Ge at 2.51 Å (117° apart), 6 Pt (2 at 2.83 and 4 at 2.94 Å) and 4 La (2 at 3.48 and 2 at 3.56 Å)", "Pt2": "1 Ge at 2.33 Å, 4 Pt (2 at 2.74 and 2 at 2.83 Å) and 4 La at 3.19 Å [1 more Ge at 3.16 Å]", "Pt3": "8 Pt (6 at 2.66 to 2.69 and 2 at 3.23 Å) and 3 La (1 at 3.05, 1 at 3.09 and 1 at 3.10 Å)", "Pt4": "1 Ge at 2.40 Å, 7 Pt at 2.66 to 2.94 Å and 4 La (2 at 3.45 and 2 at 3.52 Å)", "Pt5": "8 Pt at 2.68 to 2.79 Å and 4 La (2 at 3.37 and 2 at 3.40 Å) [icosahedron]", "Ge": "5 Pt (1 at 2.33, 2 at 2.40 and 2 at 2.51 Å) and 4 La at 3.42 Å [1 more Pt at 3.16 Å]"}, "lowest_mixture_of_other_formulas": [{"formula": "LaPt5", "space_group": "P6/mmm", "share_of_atoms": 0.545, "formation_energy_eV_per_atom": -0.83, "structure_is_from": "the Materials Project"}, {"formula": "LaPt3Ge", "space_group": "P4mm", "share_of_atoms": 0.455, "formation_energy_eV_per_atom": -1.016, "structure_is_by_analogy": true}], "energy_above_that_mixture_meV_per_atom": -35}, "structure": {"cell": {"a": 4.29, "b": 17.782, "c": 5.49}, "sites": [["La", "4d", 0, 0.1242, 0], ["Pt", "2a", 0, 0, 0.4908], ["Pt", "2b", 0.5, 0, 0.1536], ["Pt", "4d", 0, 0.202, 0.4955], ["Pt", "4e", 0.5, 0.1134, 0.4918], ["Pt", "4e", 0.5, 0.25, 0.2432], ["Ge", "2b", 0.5, 0, 0.729]], "relaxed_in": "r²SCAN", "before_relaxation": {"source": "a calculated one from the Open Quantum Materials Database", "space_group": "Amm2", "cell": {"a": 4.321, "b": 17.859, "c": 5.524}, "sites": [["La", "4d", 0, 0.1238, 0], ["Pt", "2a", 0, 0, 0.4947], ["Pt", "2b", 0.5, 0, 0.1595], ["Pt", "4d", 0, 0.2023, 0.4954], ["Pt", "4e", 0.5, 0.1135, 0.4945], ["Pt", "4e", 0.5, 0.2492, 0.2414], ["Ge", "2b", 0.5, 0, 0.7349]]}}, "notes_on_the_results": {"notes": ["The relaxed crystal is itself among the listed phases, one from OQMD.", "No lower state came from starting with parallel spins."]}, "run_times": {"relaxation_and_ground_state": ["The learned potential PET-MAD, first guess at the structure, which DFT may not use (11 atoms): 12 s on 4 vCPUs (Intel Xeon).", "Our DFT code, r²SCAN single point, 5 runs (11 atoms): from 11 s (168 k-points, light settings) to 30 s (432 k-points) on 4 vCPUs (AMD EPYC), summing to 1.7 min.", "Our DFT code, r²SCAN relaxation (11 atoms, 224 k-points, 6 steps): 21 s on 16 vCPUs (AMD EPYC).", "Our DFT code, r²SCAN single point with band energies (11 atoms, 240 k-points, bands at 182 k-points): 22 s on 16 vCPUs (AMD EPYC).", "Our DFT code, r²SCAN single point with density of states (11 atoms, 96 k-points, 768-point k-mesh for the density of states): 19 s on 16 vCPUs (AMD EPYC).", "Our DFT code, r²SCAN+SOC single point with density of states (11 atoms, 96 k-points, 768-point k-mesh for the density of states): 57 s on 16 vCPUs (AMD EPYC).", "Together these used 39 vCPU-minutes."]}}